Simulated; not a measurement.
{"step": "CCCHCCC* → CCHCC* + C2*", "face": "IrAl(110)", "about": "Part of a network of reactions for the thermal atomic layer deposition of IrAl on itself. The slab was cut from the crystal at rev-vdW-DF2's lattice (a = 3.006 Å), and is 6.5 Å thick, with its lowest 50% of atoms held and Al and Ir outermost. In rev-vdW-DF2 it had the lowest surface energy, by only 1 to 3%, of 8 endings of 5 low-index faces that aren't polar, each in its smallest cell, at chemical potentials midway between those of the film's equilibria with its two neighbouring solids. In rev-vdW-DF2's tests of this slab with Cl, CO and an adatom, a finer k-mesh than the energies' moved an energy of adsorption by up to 0.04 eV (2.2%), a wider cell (where the site was the same) by 0.02 eV (1.0%), and more held layers by 0.08 eV (4.1%), where the percentages are of those energies' mean size.", "method": "Plane-wave PAW DFT in our DFT code. rev-vdW-DF2 made the structures and vibrations, from starts that learned potentials proposed, and r²SCAN+rVV10, optB88-vdW and RPBE are single points on those structures. optB88-vdW is close kin to rev-vdW-DF2, so their agreement shows little, and RPBE has no dispersion, so it binds large fragments too weakly. A star marks what is adsorbed. Each fragment is alone in its cell on a clean face, where a film that grows is crowded and rough. Energies are electronic, with no zero-point energy unless they say so. The slab is Al32Ir32, with its lowest 32 atoms held, in a cell of 1.02 nm² by 22.5 Å, with a dipole correction. Its k-mesh is 2×2 shifted for structures and 3×3 for energies, which are extrapolated from a Gaussian smearing of 0.2 eV. Each energy had a search for lower electronic states. rev-vdW-DF2's also tested for a magnet, and the other methods have spin only where it found one. Wavenumbers are with the slab held still, so by the reduced mass the stretch of a bond to one of its atoms is too low, by up to about half where that atom is much the lighter. Reactants and products are each at their lowest found, and apart, from runs that aren't among those timed here. Atoms count as bonded within 1.22 times the sum of their covalent radii plus 0.1 Å, and hollows of different stacking aren't told apart.", "search": "The learned potential PET-MAD began 18 scans and 40 guesses with the bonds half made, and refined the lowest, which it also tried at 24 other places. Another learned potential climbed from 32 copies of the lowest tops. DFT tried 4 of the lowest paths, and a lower one may exist. Moves between sites and conformers are taken to be faster than the step. One calculator jumped between all these structures, which is the likely cause of any warning on its trajectory's energy.", "known_errors": ["Against 15 barriers of small molecules on Ru, Rh, Ir and NiAl, derived from measurements (three are those of functionals that match molecular beams, one of them RPBE), the mean absolute error was 0.41 eV (46% of the mean size) in rev-vdW-DF2, 0.50 (55%) in r²SCAN+rVV10, 0.35 (39%) in optB88-vdW and 0.16 (18%) in RPBE. On average rev-vdW-DF2 put the 7 from the gas 0.56 eV (77%) too low, the 5 splittings on the surface 0.29 eV (31%) too low and the 3 recombinations 0.28 eV (22%) too high. In rev-vdW-DF2, 29 differences between them of over 0.2 eV (0.87 on average) were 58% off, and 86% had the right sign. So rev-vdW-DF2 missed our pass mark (0.2 eV and 25%, with differences under 50% off and 85% right in sign). RPBE met it. Trends between faces are barely tested. No measured case had a halogen, a precursor or a large ligand, or was on Mo or a silicide.", "A random 162 steps were searched again on PET-MAD alone, about three times as hard and from another seed. In rev-vdW-DF2 its top was over 0.1 eV lower (about 14% of a typical barrier) in 24, and that much higher in 11. Only 10 of the lower ones were converged saddles that lead to the products, and those were at most 0.5 eV lower.", "As a test of the program alone, VASP made r²SCAN+rVV10 single points on the same structures for 1099 steps of smaller fragments without spin. Its barriers differed from our DFT code's by a mean 0.004 eV (0.6% of their mean size), and by at most 0.03."], "outcome": "The top is a saddle that was converged on DFT's forces, with a negative curvature along its mode. DFT relaxations from its two sides gave the structures before and after it. Those could stop at 0.05 eV/Å, so either may be a shelf and no true minimum.", "top_above_the_reactants_eV": {"rev-vdW-DF2": 1.44, "r²SCAN+rVV10": 1.42, "optB88-vdW": 1.49, "RPBE": 1.6, "range": "0.18 eV, 12% of their mean size (0.07 eV without RPBE)"}, "reaction_energy_eV": {"rev-vdW-DF2": 0.08, "r²SCAN+rVV10": -0.07, "optB88-vdW": 0.15, "RPBE": 0.25, "range": "0.32 eV, 233% of their mean size (0.22 eV without RPBE)", "signs": "differ"}, "rates": {"about": "By transition-state theory, at kT/h over the highest in free energy of the top and the two sides, with no tunnelling, diffusion or count of equivalent paths. Where two fragments meet, a constant is per site, and is to be multiplied by both coverages. The adsorbate's atoms vibrate harmonically on a rigid slab, with imaginary modes and those under 50 cm⁻¹ raised to that, which understates the entropy of what is loosely bound.", "°C": [200, 300, 400], "forward": {"rev-vdW-DF2_zero_point_change_to_the_top_eV": -0.07, "rev-vdW-DF2_prefactor_over_the_top_at_300_°C_per_s": "4.0e+12", "log10_rate_constant_per_s": {"rev-vdW-DF2": [-2.1, 0.5, 2.3], "r²SCAN+rVV10": [-1.9, 0.7, 2.5], "optB88-vdW": [-2.6, 0.1, 2.0], "RPBE": [-3.8, -0.9, 1.1], "range": [1.9, 1.6, 1.4], "range_without_RPBE": [0.7, 0.6, 0.5]}}, "backward": {"rev-vdW-DF2_zero_point_change_to_the_top_eV": -0.03, "rev-vdW-DF2_prefactor_over_the_top_at_300_°C_per_s": "6.6e+12", "log10_rate_constant_per_s": {"rev-vdW-DF2": [-1.4, 1.1, 2.9], "r²SCAN+rVV10": [-2.8, 0.0, 1.9], "optB88-vdW": [-1.1, 1.4, 3.1], "RPBE": [-1.2, 1.2, 3.0], "range": [1.7, 1.4, 1.2], "range_without_RPBE": [1.7, 1.4, 1.2]}}}, "in_rev-vdW-DF2": {"apart": {"CCCHCCC*": "C to 2 Al and 1 Ir (×3); C to 1 Ir", "C2*": "C to 2 Al and 1 Ir (×2)", "CCHCC*": "C to 1 Al and 2 Ir (×2); C to 1 Ir"}, "along_the_path": {"before": {"eV_against_the_top_on_the_structures_mesh": -1.16, "parting_C2–C3_Å": 1.41, "bonded": "C to 2 Al and 1 Ir; C to 1 Al and 1 Ir (×2); C to 1 Al; C to 1 Al and 2 Ir"}, "top": {"eV_against_the_top_on_the_structures_mesh": 0.0, "parting_C2–C3_Å": 2.06, "bonded": "C to 2 Al and 1 Ir (×2); C to 1 Al and 1 Ir; C to 1 Al; C to 1 Al and 2 Ir"}, "after": {"eV_against_the_top_on_the_structures_mesh": -1.07, "parting_C2–C3_Å": 3.39, "bonded": "C to 2 Al and 1 Ir (×2); C to 1 Ir; C to 1 Al; C to 1 Al and 2 Ir"}}, "at_the_top": {"bonds_to_the_slab_Å": {"C1–Ir(s)": [2.0], "C1–Al(s)": [2.11, 2.21], "C2–Ir(s)": [2.12], "C2–Al(s)": [2.15, 2.53], "C3–Ir(s)": [1.95], "C3–Al(s)": [2.35], "C6–Al(s)": [2.36], "C7–Ir(s)": [2.02, 2.28], "C7–Al(s)": [2.12]}, "own_bonds_Å": {"C1–C2": 1.33, "C3–C4": 1.39, "C4–H5": 1.09, "C4–C6": 1.39, "C6–C7": 1.29}, "bader_charge_e": -2.34, "bader_charges_e": {"C1": -0.81, "C2": -0.46, "C3": -0.37, "C4": 0.09, "H5": 0.09, "C6": -0.38, "C7": -0.49}, "work_function_eV": {"clean": 5.22, "with_it": 4.91}, "d_band_centre_of_the_bonded_atoms_when_clean_eV": -1.69, "largest_move_of_a_slab_atom_Å": 0.35, "wavenumbers_cm-1": "505i 122 207 270 291 333 369 381 415 440 462 507 517 571 727 1026 1194 1319 1412 1795 3055", "structure_Å": "C1 0.00 0.00 1.11; C2 1.22 -0.50 1.27; C3 2.72 0.90 1.52; C4 2.21 1.81 2.43; H5 1.66 1.52 3.32; C6 2.13 3.11 1.93; C7 1.93 4.18 1.24; Al(s) 1.23 0.97 -0.29; Al(s) -0.49 -1.81 -0.05; Ir(s) -1.36 0.79 -0.13; Ir(s) 2.19 -1.68 -0.20; Ir(s) 3.82 0.69 -0.08; Al(s) 3.23 3.22 -0.15; Ir(s) 0.36 3.42 -0.24; Ir(s) 2.04 5.66 -0.14"}}, "run_times": ["a search for a fragment's poses with the learned potential PET-MAD (71 atoms): 386 s on 16 vCPUs (Intel Xeon).", "a search for a step's saddles with the learned potential PET-MAD (71 atoms): 600 s on 16 vCPUs (AMD EPYC).", "rev-vdW-DF2 search for a saddle and its ends in our DFT code, with the learned potential PET-MAD choosing the steps, 2 runs (71 atoms): 517 to 667 s each on 16 vCPUs (AMD EPYC, Intel Xeon).", "rev-vdW-DF2 relaxation of a slab in our DFT code (64 atoms): 18 s on 16 vCPUs (AMD EPYC).", "rev-vdW-DF2 single point on a slab in our DFT code, with a search for lower electronic states, 3 runs (64 to 71 atoms): 18 to 314 s each on 16 vCPUs (AMD EPYC).", "r²SCAN+rVV10 single point on a slab in our DFT code, with a search for lower electronic states, 2 runs (64 to 71 atoms): 67 to 88 s each on 16 vCPUs (AMD EPYC).", "optB88-vdW single point on a slab in our DFT code, with a search for lower electronic states, 2 runs (64 to 71 atoms): 24 to 75 s each on 16 vCPUs (AMD EPYC).", "RPBE single point on a slab in our DFT code, with a search for lower electronic states, 2 runs (64 to 71 atoms): 18 to 23 s each on 16 vCPUs (AMD EPYC).", "searches for saddles and their ends with a learned potential, and not DFT (71 atoms): 20 s on one shared H100.", "rev-vdW-DF2 force constants of an adsorbate by finite differences in our DFT code, 2 runs (71 atoms): 176 to 213 s each on 16 vCPUs (AMD EPYC)."]}